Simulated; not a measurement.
{"fragment": "SiH3Br", "formula": "SiH3Br", "face": "hexagonal MoSi₂(10-11)", "about": "Part of a network of reactions for the thermal atomic layer deposition of MoSi2 on itself. The slab was cut from the crystal at rev-vdW-DF2's lattice (a = 4.612, c = 6.600 Å), and is 6.8 Å thick, with its lowest 45% of atoms held and Si outermost. In rev-vdW-DF2 it had the lowest surface energy, by only 0.7%, of 24 endings of 6 low-index faces that aren't polar, each in its smallest cell, at chemical potentials midway between those of the film's equilibria with its two neighbouring solids. In rev-vdW-DF2's tests of this slab with Cl, CO and an adatom, a finer k-mesh than the energies' moved an energy of adsorption by up to 0.02 eV (1.5%), a wider cell (where the site was the same) by 0.02 eV (1.3%), and more held layers by 0.03 eV (2.0%), where the percentages are of those energies' mean size. The solid MoSi2 of a cycle's reactions is the usual form, against which this one's static energy is +0.028 eV an atom in rev-vdW-DF2. The film is taken to be this form of the crystal, though it may grow in another, or be amorphous.", "method": "Plane-wave PAW DFT. rev-vdW-DF2 made the structures and vibrations, from starts that learned potentials proposed, and r²SCAN+rVV10, optB88-vdW and RPBE are single points on those structures. optB88-vdW is close kin to rev-vdW-DF2, so their agreement shows little, and RPBE has no dispersion, so it binds large fragments too weakly. A star marks what is adsorbed. Each fragment is alone in its cell on a clean face, where a film that grows is crowded and rough. Energies are electronic, with no zero-point energy unless they say so. The slab is Mo18Si42, with its lowest 27 atoms held, in a cell of 1.07 nm² by 25 Å, with a dipole correction. Its k-mesh is 2×2 shifted for structures and 3×3 for energies, which are extrapolated from a Gaussian smearing of 0.2 eV. Each energy had a search for lower electronic states. rev-vdW-DF2's also tested for a magnet, and the other methods have spin only where it found one. Free molecules and solids were relaxed in rev-vdW-DF2 too, in cells and meshes of their own, and each method has one cutoff for them and the slab. Atoms count as bonded within 1.22 times the sum of their covalent radii plus 0.1 Å, and hollows of different stacking aren't told apart. Wavenumbers are with the slab held still, so by the reduced mass the stretch of a bond to one of its atoms is too low, by up to about half where that atom is much the lighter.", "search": "The learned potential PET-MAD relaxed 40 starts, which were made by bringing the free molecule down onto the face, so a form that lies behind a barrier isn't among them. It then tried 16 changes to the lowest. Another learned potential relaxed 96 more starts. DFT relaxed 5 of the proposed structures.", "known_errors": ["Against 9 binding energies of H, O and small molecules on Ru, Rh and Ir, derived from measurements, the mean absolute error was 0.33 eV (29% of the mean size) in rev-vdW-DF2, 0.49 (43%) in r²SCAN+rVV10, 0.33 (29%) in optB88-vdW and 0.29 (25%) in RPBE. In rev-vdW-DF2, all of them were too strong. RPBE's error is mostly that of NH₃ and two alkanes, which it binds too weakly or not at all. In rev-vdW-DF2, 7 differences between them of over 0.2 eV (0.61 on average) were 25% off, and 100% had the right sign. So rev-vdW-DF2 missed our pass mark (0.2 eV and 25%, with differences under 50% off and 85% right in sign). Trends between faces are barely tested. No measured case had a halogen, a precursor or a large ligand, or was on Mo or a compound.", "A random 75 early fragments were searched again, about three times as hard and from another seed. In rev-vdW-DF2 that found a state over 0.1 eV lower (3% of a mean formation energy) in 6 of them, by at most 0.8 eV. The larger ones among them had had about 50 to 65 starts on PET-MAD, where later ones have 112."], "adsorption_energy_eV": {"reaction": "SiH3Br(g) → SiH3Br*", "rev-vdW-DF2": -0.4, "r²SCAN+rVV10": -0.39, "optB88-vdW": -0.47, "RPBE": 0.16, "range": "0.63 eV, 177% of their mean size (0.08 eV without RPBE)", "signs": "differ, but only by RPBE's"}, "formation_energy_eV": {"reaction": "SiH4(g) + HBr(g) → SiH3Br* + H2(g)", "rev-vdW-DF2": -1.13, "r²SCAN+rVV10": -1.17, "optB88-vdW": -1.23, "RPBE": -0.52, "range": "0.71 eV, 70% of their mean size (0.10 eV without RPBE)", "signs": "agree"}, "desorption": {"about": "Whole, by detailed balance with an ideal gas, assuming that every collision sticks with no barrier, on 15 sites a nm². It may react sooner. The adsorbate's atoms vibrate harmonically on a rigid slab, with imaginary modes and those under 50 cm⁻¹ raised to that, which understates the entropy of what is loosely bound.", "°C": [200, 300, 400], "rev-vdW-DF2_zero_point_change_on_adsorbing_eV": 0.02, "free_energy_of_adsorption_at_10_Pa_eV": {"rev-vdW-DF2": [0.72, 0.94, 1.16], "r²SCAN+rVV10": [0.73, 0.95, 1.16], "optB88-vdW": [0.66, 0.87, 1.09]}, "log10_rate_constant_per_s": {"rev-vdW-DF2": [11.6, 12.1, 12.5], "r²SCAN+rVV10": [11.7, 12.2, 12.5], "optB88-vdW": [10.9, 11.5, 12.0], "range": [0.8, 0.7, 0.5]}, "unbound_at_this_structure_or_too_weakly_bound_for_a_rate_in": ["RPBE"]}, "in_rev-vdW-DF2": {"bonded": "no bond to the slab", "bonds_to_the_slab_Å": "none, and the nearest contact is 3.31 Å", "own_bonds_Å": {"Si1–H2": 1.49, "Si1–H3": 1.49, "Si1–H4": 1.49, "Si1–Br5": 2.25}, "bader_charge_e": 0.01, "bader_charges_e": {"Si1": 2.6, "H2": -0.65, "H3": -0.64, "H4": -0.64, "Br5": -0.67}, "work_function_eV": {"clean": 5.07, "with_it": 4.78}, "largest_move_of_a_slab_atom_Å": 0.01, "wavenumbers_cm-1": "22 27 36 39 73 132 389 594 601 873 899 914 2167 2191 2202", "poses_and_their_eV_above_it_on_the_structures_mesh": [["no bond to the slab", 0.0], ["no bond to the slab", 0.03]], "structure_Å": "Si1 0.00 0.00 3.06; H2 -0.19 -1.14 2.12; H3 -0.99 1.08 2.83; H4 -0.01 -0.45 4.48; Br5 2.05 0.85 2.66"}, "run_times": ["a search for a fragment's poses with the learned potential PET-MAD (65 atoms): 123 s on 16 vCPUs (Intel Xeon).", "relaxations with a learned potential, and not DFT (65 atoms): 13 s on one shared H100.", "rev-vdW-DF2 relaxation of a slab, 6 runs (60 to 65 atoms): 35 to 220 s each on 16 vCPUs (AMD EPYC, Intel Xeon).", "rev-vdW-DF2 single point on a slab, with a search for lower electronic states, 3 runs (60 to 65 atoms): 21 to 573 s each on 16 vCPUs (AMD EPYC, Intel Xeon).", "r²SCAN+rVV10 single point on a slab, with a search for lower electronic states, 2 runs (60 to 65 atoms): 94 to 137 s each on 16 vCPUs (AMD EPYC, Intel Xeon).", "optB88-vdW single point on a slab, with a search for lower electronic states, 2 runs (60 to 65 atoms): 38 to 69 s each on 16 vCPUs (Intel Xeon).", "RPBE single point on a slab, with a search for lower electronic states, 2 runs (60 to 65 atoms): 33 to 59 s each on 16 vCPUs (Intel Xeon).", "rev-vdW-DF2 force constants of an adsorbate by finite differences in the DFT code (65 atoms): 919 s on 16 vCPUs (Intel Xeon)."]}